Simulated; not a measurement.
{"subject": "anatase TiO₂ with Ce on 3.12% of the Ti sites (9.1×10²⁰ cm⁻³)", "series": ["Dopants on 3.12% of the Ti sites of anatase TiO₂ (9.1×10²⁰ cm⁻³)", "Ce on Ti in anatase TiO₂"], "host": {"name": "anatase TiO₂", "space_group": "I4_1/amd", "conventional_vectors_ang": {"a": [3.778, 0.0, 0.0], "b": [0.0, 3.778, 0.0], "c": [0.0, 0.0, 9.58]}, "about": "Its lattice was relaxed beforehand in our DFT code, with r²SCAN.", "conduction_edge_at": "Γ", "valence_edge_at": "0.86 of the way from Γ to X"}, "cell": {"about": "One neutral dopant in a periodic cell with the undoped lattice, so the dopants form an ordered array, all of them substitutional, with no pairs, clusters or compensating defects. It doesn't show whether so much can be dissolved, or how much of it would be active in a real sample. In particular, one neutral dopant can't form a negative DX centre by taking another's electron.", "formula": "Ti31O64Ce", "nearest_dopants_apart_ang": 10.7, "vectors_ang": [[-7.555, -7.555, 0.0], [7.555, -7.555, 0.0], [0.0, -7.555, 9.58]]}, "structure": {"method": "r²SCAN in VASP 6.6.1 (our patched build), on a k-mesh of 3×3×3, through Γ, with our own optimiser. PBEsol first relaxed 6 starts with no symmetry in a cell of 96 atoms: the dopant on its site, with its neighbours moved out or in, with a bond broken in either of two ways, and shaken. r²SCAN then relaxed the lowest few there, each with the symmetry that it nearly had, and the best once more with no symmetry and a bond stretched. A form with less symmetry is taken only if it's lower by about 0.03 eV. In r²SCAN, a dopant whose valence differs from the replaced atom's began with a moment, and unless one is given lost it, or was lower without it. A hybrid's own relaxation, which wasn't run, might trap a carrier that this leaves free.", "site": "Ti site, beside 6 O", "point_group": "-42m", "keeps_the_site's_symmetry": true, "dopant's_move_ang": 0.0, "bonds_ang": ["O 2.122", "O 2.122", "O 2.122", "O 2.122", "O 2.235", "O 2.235"], "the_replaced_atom's_bonds_ang": ["O 1.932", "O 1.932", "O 1.932", "O 1.932", "O 1.988", "O 1.988"], "atoms_near_the_dopant_ang": ["Ce 0.000 0.000 0.000", "O 0.000 -2.048 -0.556", "O 2.048 0.000 0.556", "O -2.048 0.000 0.556", "O 0.000 2.048 -0.556", "O 0.000 0.000 -2.235", "O 0.000 0.000 2.235", "Ti -1.948 0.000 2.509", "Ti 0.000 1.948 -2.509", "Ti 0.000 -1.948 -2.509", "Ti 1.947 0.000 2.509", "Ti 0.000 -3.850 -0.024", "Ti -3.850 0.000 0.024", "Ti 3.849 0.000 0.024", "Ti 0.000 3.850 -0.024", "O 1.919 -1.896 2.823", "O 1.896 -1.919 -2.823", "O -1.919 1.896 2.823", "O -1.896 1.919 -2.823", "O -1.896 -1.919 -2.823", "O -1.919 -1.896 2.823", "O 1.896 1.919 -2.823", "O 1.919 1.896 2.823"]}, "lattice_strain": {"method": "r²SCAN in VASP 6.6.1 (our patched build): the doped cell's stress, less the undoped cell's and corrected for the plane waves' cutoff and the forces left on its atoms, over the host's stiffness. This is the strain that would free the cell, to first order, averaged over the dopant's orientations. It includes the free carriers' own effect. The bands below are at the undoped lattice, and the gap's further change is the undoped host's under this strain, in r²SCAN.", "known_error": "Against measured lattices, for 17 dopants in Si, Ge, diamond, GaAs, GaSb and two oxides, the median error in the strain over the dopants' density was 0.25 Å³, or 9%, with every sign right, which passed our check. In those oxides, Nb's in SrTiO₃ was 1% too large, and Sn's in In₂O₃ 37% too small. It has no layered host.", "mean_linear_strain_percent": 0.547, "by_axis_percent": {"across c": 0.348, "along c": 0.943}, "linear_strain_over_the_dopants'_density_ang3": 5.98, "gap's_further_change_eV": 0.003}, "bands": {"method": "Each method is a self-consistent run in VASP 6.6.1 (our patched build) on the structure above, with a Gaussian smearing of 0.08 eV and no spin–orbit coupling. Our own script unfolds its orbitals by projecting them on the host's Bloch states. A doped cell's band edge is where most of the weight of the host's edge state has gone, so the dopant's own states may lie in the gap beyond it. Where the dopant splits degenerate states, an edge or valley is the mean of those that fold onto one k-point of the cell. Changes are from the same cell with no dopant, and an edge's own shift is against the mean potential at the cores of the host's atoms beyond the dopant's neighbours. A share on an atom is that of the weight within all the atoms' spheres. Carriers count as free where over half of their orbital (or 35%, if that gives a whole number of them) lies on the host's few states nearest the edge, or nearly all on its nearest dozen, and the edge itself holds some. Two filled orbitals that share one such state evenly count as one. The plane waves reach 430 eV, with the PAW files Ce_GW, O_GW and Ti_sv. The array folds host states near the conduction edge onto each other, and the dopant's self-consistent potential mixes them. The scattering potential is the root-mean-square matrix element between those that first become nearly level, about 0.12 eV from the edge and 0.66 Å⁻¹ apart, times the cell's volume. Where a second band is nearly level at the same wavevector, the mean includes the element with it too, which may be zero by symmetry. In the Born approximation the rate of scattering between them goes as its square. It isn't a mobility, and says nothing of scattering between other states. It's left out where the dopant mixes them strongly with further levels. Levels are from the doped cell's valence edge, and their ranges are over the k-points that were run. The dopant's own are the states with over a quarter of their weight on it, within the energies that were looked at.", "known_error": "For 11 isovalent dopants in tetrahedral hosts and In₂O₃, HSE06's change of gap, with the lattice free, always had the measured sign, and a median error of 0.02 eV, or 18% (15 to 34% in the meta-GGAs). It missed our check on the differences between one host's dopants. In our tests on F in ZnO and Al in Si, a cutoff of 620 eV with finer grids moved the meta-GGAs' change of gap, Fermi level and mass by at most 1%. For Al in 54 atoms of Si, a finer k-mesh moved HSE06's by 3%, 1% and under 1%. The array's shape matters. For 147 dopants in two shapes of cell, scaled to one concentration, r²SCAN's change of gap differed by a median of 0.012 eV (28% of it), and for one in ten by over 0.04 eV, or more than its own size.", "r²SCAN, a meta-GGA": {"k_mesh": "4×4×4, shifted off Γ", "spin": "It was run without spin.", "outcome": "It gives no free carriers.", "undoped_gap_eV": 2.548, "gap_change_eV": 0.048, "conduction_edge": {"shift_eV": 0.029, "weight_kept_percent": 93, "on_the_dopant_percent": 0.2}, "valence_edge": {"shift_eV": -0.019, "weight_kept_percent": 96, "on_the_dopant_percent": 1.5, "split_between": [{"shift_eV": -0.19, "weight_percent": 7}, {"shift_eV": 0.006, "weight_percent": 82}]}, "gap_between_the_cell's_filled_and_empty_bands_at_the_k_points_run_eV": 2.569, "conduction_band_at_the_level_that_one_electron_for_each_dopant_would_reach": {"slope_over_the_undoped_band's": 0.79, "at_each_pair_of_k_points": [0.76, 0.67, 0.85, 0.85], "with_only_the_seven_nearest_put_down_to_the_array": 0.78, "with_the_array's_own_slowing": 0.76, "weight_kept_percent": 74, "on_the_dopant_percent": 19.0, "mostly_in_its_shell": "f", "on_the_replaced_atom_when_undoped_percent": 3.0}, "scattering_potential_for_electrons_eV_ang3": 71.0, "dopant's_own_levels": [{"shell": "f", "lies": "in the conduction band", "mean_eV": 3.09, "range_eV": [2.78, 3.34], "filled_percent": 0, "on_the_dopant_percent": 74}], "energies_looked_at_eV": [-1.2, 4.1]}, "TASK, a meta-GGA made for band gaps": {"k_mesh": "4×4×4, shifted off Γ", "spin": "It was run without spin.", "outcome": "It gives no free carriers.", "undoped_gap_eV": 2.99, "gap_change_eV": 0.051, "conduction_edge": {"shift_eV": 0.041, "weight_kept_percent": 93, "on_the_dopant_percent": 0.2}, "valence_edge": {"shift_eV": -0.011, "weight_kept_percent": 96, "on_the_dopant_percent": 1.7, "split_between": [{"shift_eV": -0.152, "weight_percent": 11}, {"shift_eV": 0.019, "weight_percent": 79}]}, "gap_between_the_cell's_filled_and_empty_bands_at_the_k_points_run_eV": 3.009, "scattering_potential_for_electrons_eV_ang3": 73.0, "dopant's_own_levels": [{"shell": "f", "lies": "in the conduction band", "mean_eV": 3.45, "range_eV": [3.16, 3.68], "filled_percent": 0, "on_the_dopant_percent": 77}], "energies_looked_at_eV": [-1.2, 4.6]}, "LAK, a meta-GGA made for gaps and bonding": {"k_mesh": "4×4×4, shifted off Γ", "spin": "It was run without spin.", "outcome": "It gives no free carriers.", "undoped_gap_eV": 2.745, "gap_change_eV": 0.047, "conduction_edge": {"shift_eV": 0.029, "weight_kept_percent": 93, "on_the_dopant_percent": 0.2}, "valence_edge": {"shift_eV": -0.018, "weight_kept_percent": 96, "on_the_dopant_percent": 1.4, "split_between": [{"shift_eV": -0.194, "weight_percent": 9}, {"shift_eV": 0.008, "weight_percent": 82}]}, "gap_between_the_cell's_filled_and_empty_bands_at_the_k_points_run_eV": 2.765, "conduction_band_at_the_level_that_one_electron_for_each_dopant_would_reach": {"slope_over_the_undoped_band's": 0.81, "at_each_pair_of_k_points": [0.84, 0.71, 0.83, 0.83], "with_only_the_seven_nearest_put_down_to_the_array": 0.8, "with_the_array's_own_slowing": 0.77, "weight_kept_percent": 75, "on_the_dopant_percent": 14.0, "mostly_in_its_shell": "f", "on_the_replaced_atom_when_undoped_percent": 3.0}, "scattering_potential_for_electrons_eV_ang3": 73.0, "dopant's_own_levels": [{"shell": "f", "lies": "in the conduction band", "mean_eV": 3.25, "range_eV": [2.92, 3.52], "filled_percent": 0, "on_the_dopant_percent": 75}], "energies_looked_at_eV": [-1.1, 4.3]}, "no_result": {"HSE06": "It wasn't run in this cell."}, "agreement": "The methods agree on the number of free carriers. At the undoped lattice the gap widens in r²SCAN, TASK and LAK."}, "run_times": ["PBEsol relaxation of a doped cell in VASP, 6 runs (96 atoms): 1,274 to 4,396 s each on 8 vCPUs (AMD EPYC, Intel Xeon).", "r²SCAN relaxation of a doped cell in VASP, 2 runs (96 atoms): 1,726 to 6,794 s each on 32 vCPUs (Intel Xeon).", "r²SCAN stress of the doped cell in VASP (96 atoms): 8,063 s on 32 vCPUs (AMD EPYC).", "r²SCAN stress of the undoped cell in VASP (96 atoms): 2,787 s on 32 vCPUs (AMD EPYC).", "r²SCAN bands of the doped cell in VASP (96 atoms): 2,026 s on 32 vCPUs (AMD EPYC).", "r²SCAN bands of the undoped cell in VASP (96 atoms): 1,508 s on 32 vCPUs (AMD EPYC).", "TASK bands of the doped cell in VASP (96 atoms): 1,556 s on 32 vCPUs (AMD EPYC).", "TASK bands of the undoped cell in VASP (96 atoms): 3,319 s on 32 vCPUs (AMD EPYC).", "LAK bands of the doped cell in VASP (96 atoms): 2,042 s on 32 vCPUs (Intel Xeon).", "LAK bands of the undoped cell in VASP (96 atoms): 1,827 s on 32 vCPUs (AMD EPYC)."]}